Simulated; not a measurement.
{"formula": "VSi2", "space_group": "P6_422", "property": "the elastic constants, and the bulk, shear and Young's moduli, in a hybrid", "method": {"name": "small strains in a hybrid, starting from the crystal as relaxed in B3LYP", "program": "dft", "run_in": "B3LYP", "in_general": "The crystal is strained slightly along each independent direction, in the hybrid that relaxed it and its own magnetic order. Each cell's atoms are relaxed on a coarse k-mesh, and r²SCAN's change of stress on a fine one corrects for that, except in a magnetic or correlated insulator, or where a strain nearly closes r²SCAN's gap. The moduli are Hill's means at 0 K. The DFT code relaxes the crystal and each strained cell's atoms, and gives the stresses. Our own scripts combine them and fit the constants."}, "caution": "Some of these results are doubtful; see the notes after them.", "structure": {"cell": {"a": 4.584, "c": 6.349}, "sites": [["V", "3c", 0.5, 0, 0], ["Si", "6i", 0.1626, 0.3252, 0]], "relaxed_in": "B3LYP", "starting_structure": "a measured one from the Crystallography Open Database"}, "values": {"bulk_modulus_in_GPa": 169, "shear_modulus_in_GPa": 146, "Young's_modulus_in_GPa": 341}, "notes_on_the_results": {"notes": ["The DFT code strained the relaxed crystal in B3LYP. Its largest moment is 0.29 μB. Its stresses are corrected for a coarse k-mesh by runs of r²SCAN. r²SCAN has next to no gap there, so that correction is rough. With unscreened exchange a metal's shear constants may be further off.", "Elastic constants in GPa (atoms relaxed under strains of about 2%, x along a and y in the plane of a and b): C₁₁ = 346, C₁₂ = 55.9, C₁₃ = 81.6, C₃₃ = 399, C₄₄ = 148.", "A polycrystal, by Hill's mean: bulk modulus 169 GPa, shear modulus 146 GPa, Young's modulus 341 GPa, Poisson's ratio 0.16.", "With 245 k-points on the coarse mesh in place of 144, the bulk and shear moduli are 169 and 146 GPa, and single strains' stiffnesses move by up to 4%.", "Held at the hybrid's lattice and not its own, and with its atoms relaxed, r²SCAN gives a bulk modulus of 165 GPa and a shear modulus of 151 GPa."], "on_the_method": {"caveats": ["The DFT code strained the relaxed crystal in B3LYP. Its largest moment is 0.29 μB. Its stresses are corrected for a coarse k-mesh by runs of r²SCAN.", "r²SCAN has next to no gap there, so that correction is rough. With unscreened exchange a metal's shear constants may be further off.", "With 245 k-points on the coarse mesh in place of 144, the bulk and shear moduli are 169 and 146 GPa, and single strains' stiffnesses move by up to 4%."]}}, "run_times": {"this_calculation": ["r²SCAN relaxation in a fixed cell for the elastic constants, 6 runs (9 atoms, 1,521 k-points, spin-polarised): from 44 s (3 steps) to 8.1 min (5 steps) on 16 vCPUs, summing to 14 min.", "B3LYP relaxation in a fixed cell for the elastic constants, 5 runs (9 atoms, 144 k-points, spin-polarised): from 2.7 min (1 step) to 11 min (4 steps) on 16 vCPUs, summing to 28 min.", "r²SCAN single point for the elastic constants, 18 runs (9 atoms, spin-polarised): from 22 s (144 k-points) to 78 s (245 k-points) on 4 vCPUs (AMD EPYC), summing to 13 min.", "r²SCAN single point for the elastic constants, 6 runs (9 atoms, 1,521 k-points, spin-polarised): 34 s to 1.9 min each on 16 vCPUs, summing to 6.5 min.", "B3LYP single point for the elastic constants, 5 runs (9 atoms, 245 k-points, spin-polarised): 3.1 to 11 min each on 16 vCPUs, summing to 32 min.", "Together these used 23 vCPU-hours."]}}